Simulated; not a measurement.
{"formula": "NaUVO5", "space_group": "C2/c", "property": "Bader charges", "method": {"name": "r²SCAN+U (U = 1 eV on uranium and 1 eV on V), with Bader's analysis of the density", "program": "our DFT code", "known_error": "In our tests on over 100 crystals, our DFT code's and VASP's mean charges of an element differed by 0.01 e in the median, and by about 0.3 e at most, in perchlorates, where our DFT code's match a calculation with all the electrons."}, "notes": ["A Bader charge is not an oxidation state: in a salt it's usually smaller, and in an alloy it also counts how the atoms share the space.", "Our own script averages the atoms' charges, and gives any maximum of the density on a bond between two like atoms of a non-metal or metalloid to those atoms.", "The values leave out spin–orbit coupling.", "The remaining notes are on the crystal's structure and ground state.", "The ground state's moments on uranium are the spins alone, without the orbital moments that spin–orbit coupling brings. The real moments on uranium, and their order, may be quite different, or they may vanish.", "In our tests on oxides, the gap in r²SCAN with a U missed measured ones by 0.5 eV on average, and was about as often too wide as too narrow.", "r²SCAN+U can choose the wrong magnetic order, or give one to a crystal that really has none."], "structure": {"cell": {"a": 6.991, "b": 9.421, "c": 7.837, "beta": 112.94}, "sites": [["Na", "4e", 0, 0.3335, 0.25], ["U", "4a", 0, 0, 0], ["V", "4e", 0, 0.6785, 0.25], ["O", "4e", 0, 0.0845, 0.25], ["O", "8f", 0.1074, 0.2058, 0.6294], ["O", "8f", 0.1747, 0.4388, 0.9141]], "relaxed_in": "r²SCAN+U (U = 1 eV on uranium and 1 eV on V)", "starting_structure": "a calculated one from the Alexandria database"}, "values": {"mean_charges_e": {"Na": 0.91, "U": 2.86, "V": 2.15, "O": -1.18}, "mean_basin_volumes_Å3": {"Na": 9.5, "U": 15.6, "V": 8.5, "O": 17.0}}, "ground_state": {"method": "r²SCAN+U", "program": "our DFT code", "energy_above_hull_meV_per_atom": 57, "magnetic_order": "ferromagnetic"}, "run_times": {"this_property": ["Our DFT code, r²SCAN+U single point with Bader charges (16 atoms, 192 k-points, spin-polarised): 65 s on 16 vCPUs (Intel Xeon)."]}}